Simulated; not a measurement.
{"formula": "CsSbF6", "space_group": "R-3m", "property": "Mössbauer parameters", "of": {"nucleus": "121Sb"}, "method": {"name": "r²SCAN", "program": "dft", "known_error": "In our tests its isomer shifts missed 16 measured ones by 0.5 mm/s on average, and its quadrupole couplings missed 83 measured ones of various elements, three of them Sb's, by 10% in the median."}, "notes": ["The parameters are for atoms at rest. Velocities are for the γ ray of 37.13 keV. The coupling is eQVzz, for the ground level's tabulated quadrupole moment Q of −543 mb (Stone, IAEA, INDC(NDS)-0833, 2021).", "The isomer shift is against InSb, from the density at the nucleus by a straight line that is fitted to the measured shifts of 16 sites. In our tests that line put InSb itself at +0.47 mm/s, and not at zero. How well it ranks similar crystals hasn't been tested.", "Spin–orbit coupling is left out, which can move the gradients at and beside Sb. In our tests it moved some heavy elements' by next to nothing, and Bi's in Bi₂Se₃ by over half.", "The remaining notes are on the crystal's structure and ground state.", "The gap of a halide in r²SCAN is typically 25 to 35% too narrow, by our tests."], "values": {"sites": {"Sb": {"isomer_shift_mm_per_s": 9.98, "quadrupole_coupling_mm_per_s": 0.62, "Vzz_1e21_V_per_m2": -1.41, "asymmetry": 0, "Vzz_axis": "along c"}}}, "structure": {"cell": {"a": 8.036, "c": 8.103}, "sites": [["Cs", "3a", 0, 0, 0], ["Sb", "3b", 0, 0, 0.5], ["F", "18h", 0.1102, 0.8898, 0.6375]], "relaxed_in": "r²SCAN", "starting_structure": "a calculated one from the Alexandria database"}, "ground_state": {"method": "r²SCAN", "program": "dft", "energy_above_hull_meV_per_atom": 0, "magnetic_order": "none"}, "notes_on_the_results": {"notes": ["By Löwdin's projections, Sb's valence shell holds 0.87 s and 1.47 p electrons, of which the p orbital along the axis of Vzz holds 0.50 electrons, and the two across it 0.49 each on average. These counts move charge from anions to cations, so they compare only between sites with like neighbours, and to about 0.03 electron. In our tests an imbalance of under 0.2 electron followed the gradient poorly. In a few test crystals an s electron was worth about −19 mm/s of shift, and a p electron +1."]}, "run_times": {"this_property": ["r²SCAN single point with electric field gradients (8 atoms, 7×7×7 k-mesh): 11 s on 4 vCPUs (Intel Xeon).", "r²SCAN single point (8 atoms, 7×7×7 k-mesh): 12 s on 4 vCPUs (Intel Xeon).", "Together these used 92 vCPU-seconds."]}}